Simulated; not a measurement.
{"formula": "Li4MnCr3(PO4)4", "space_group": "Pm", "property": "refractive index and optical absorption", "method": {"name": "r²SCAN+U by independent particles, moved to HSE06's gap, without excitons, local fields, phonons or spin–orbit coupling", "program": "dft", "known_error": "We have no test on magnets, and in our tests on 54 other crystals with direct gaps over 1.2 eV, it missed the refractive index measured below the gap by 3% on average."}, "notes": ["The onsets share the error of HSE06's gap. In our tests on 44 magnetic insulators of 3d metals, HSE06 missed the measured gap, mostly an edge of absorption, by 0.7 eV on average, and was usually too wide.", "The remaining notes are on the crystal's structure and ground state.", "In our tests on oxides, the gap in r²SCAN with a U missed measured ones by 0.5 eV on average, and was about as often too wide as too narrow.", "r²SCAN+U can choose the wrong magnetic order, or give one to a crystal that really has none."], "caution": "Some of these results are doubtful; see the notes after them.", "structure": {"cell": {"a": 4.716, "b": 6.249, "c": 10.14, "beta": 90.75}, "sites": [["Li", "2c", 0, 0.2467, 0], ["Li", "2c", 0.49, 0.2472, 0.5077], ["Mn", "1a", 0.4593, 0, 0.2205], ["Cr", "1a", 0.0524, 0, 0.7177], ["Cr", "1b", 0.5529, 0.5, 0.789], ["Cr", "1b", 0.9365, 0.5, 0.2886], ["P", "1a", 0.5869, 0, 0.9067], ["P", "1a", 0.9108, 0, 0.4135], ["P", "1b", 0.0754, 0.5, 0.5974], ["P", "1b", 0.4073, 0.5, 0.0961], ["O", "1a", 0.2344, 0, 0.4112], ["O", "1a", 0.2606, 0, 0.901], ["O", "1a", 0.7081, 0, 0.0488], ["O", "1a", 0.795, 0, 0.5558], ["O", "1b", 0.1812, 0.5, 0.4532], ["O", "1b", 0.3025, 0.5, 0.9507], ["O", "1b", 0.7327, 0.5, 0.1063], ["O", "1b", 0.7498, 0.5, 0.6048], ["O", "2c", 0.2102, 0.3022, 0.6641], ["O", "2c", 0.2743, 0.3005, 0.1613], ["O", "2c", 0.7144, 0.1981, 0.8383], ["O", "2c", 0.7758, 0.1958, 0.3429]], "relaxed_in": "r²SCAN+U (U = 1.7 eV on Mn and 1 eV on Cr)", "starting_structure": "a calculated one from the Materials Project"}, "values": {"refractive_index_at_long_wavelengths": 1.68, "electronic_permittivity": 2.81, "refractive_index_at_589_nm": 1.69, "refractive_index_at_589_nm_by_polarisation": {"at 17° from a": 1.69, "at 18° from c": 1.7, "along b": 1.7}, "birefringence_at_long_wavelengths": 0.01, "birefringence_at_589_nm": 0.018, "abbe_number": 52, "onset_of_direct_absorption_at_1_per_μm_eV": 3.52, "onset_above_band_gap_eV": 0.03, "onset_of_direct_absorption_at_10_per_μm_eV": 7.52, "direct_absorption_at_589_nm_per_μm": 0, "efficiency_of_an_ideal_solar_cell_0.5_μm_thick_by_direct_absorption_percent": 1.0}, "ground_state": {"method": "r²SCAN+U", "program": "dft", "energy_above_hull_meV_per_atom": 35, "magnetic_order": "ferrimagnetic", "kind_of_order_is_decided_in_this_method": false}, "notes_on_the_results": {"notes": ["Every transition is moved up by 1.79 eV, which makes the least direct gap 3.50 eV, as in HSE06. That is also its band gap, to within 0.02 eV.", "The transition across r²SCAN+U's least direct gap, at Γ, is weak: its Kane energy 2|p|²/m is 0.04 eV, as a mean over polarisations. No transition at that point up to 3.0 eV higher has a mean Kane energy of 1 eV.", "Some polarisation reaches 1 per μm at 3.50 eV, and each has done so by 4.68 eV. But they don't all reach it at once until 5.71 eV.", "Up to 10 eV, the mean ε₂, smoothed by 0.1 eV, has peaks of 0.21 at 3.8 eV and 1.0 at 8.0 eV.", "The shift exceeds the gap that it corrects, so the strength of the absorption near the edge is uncertain. Where that absorption is strong, the index is uncertain too, even at long wavelengths. In a magnet one shift for all transitions is crude, and those within an ion's own shell, which colour many such crystals, are missing.", "The remaining notes are on the crystal's structure and ground state.", "The magnetic order is undecided, since the lowest states are too close to rank with confidence.", "The gap depends on the order: in r²SCAN+U and on the same k-points, another state, with opposed spins and no net moment, has a gap that is 0.14 eV wider."]}, "run_times": {"this_property": ["HSE06 single point with band energies (28 atoms, 30 k-points, bands at 6 k-points, spin-polarised): 2.3 min on 16 vCPUs (Intel Xeon).", "r²SCAN+U single point with independent-particle optics (28 atoms, 120 k-points, 30-point k-mesh for the optics, 184 bands, k·p interpolation between the k-points, spin-polarised): 98 s on 16 vCPUs (Intel Xeon).", "r²SCAN+U single point with independent-particle optics (28 atoms, 120 k-points, 1 k-point for the optics, 58 empty bands, spin-polarised): 3.0 min on 16 vCPUs (Intel Xeon).", "Together these used 1.8 vCPU-hours."]}}